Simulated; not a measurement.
{"formula": "Zr2AlSi", "space_group": "Pmmn", "property": "optical response and colour of a metal", "method": {"name": "r²SCAN", "program": "dft", "known_error": "In our tests on 21 metals, its reflectance near 633 nm missed the measured one by 4 percentage points in the median, but by 19 to 28 in copper, TiN and AuAl₂, and in an earlier test by 38 in VN."}, "notes": ["The spectrum is that of independent particles, without local fields or spin–orbit coupling. The free electrons' damping isn't calculated, but taken as 0.1 eV. The transitions between bands are smeared by 0.1 eV, and their lifetimes, which would smooth peaks and dips, are left out.", "A reflectance is a flat surface's at normal incidence, and the colour is that of its mirror reflection in daylight. They and ε are means over polarisations. The film is free-standing and has that mean ε, and the sunlight is AM1.5G. The sphere is far smaller than the wavelength, and a value for a range is a mean over photon energy.", "The lowest plasmon is taken as the first energy at which ε₁ rises through zero with an ε₂ under 2, or under 5 if that zero is sharp. The strongest peak of energy loss can lie far higher. Over 8 eV ε₁ often grazes zero, so the plasmon can be many eV wide, and another zero could have counted. Its energy hasn't been tested against measurement."], "values": {"unscreened_plasma_energy_of_free_electrons_eV": 3.52, "least_unscreened_plasma_energy_over_polarisations_eV": 2.82, "polarisation_of_plasmon_and_onset": "along b", "lowest_plasmon_eV": 16.84, "interband_onset_eV": null, "reflectance_percent": {"450 nm": 46, "550 nm": 49, "633 nm": 48, "650 nm": 48}, "permittivity_at_633_nm": {"ε1": 6.2, "ε2": 18}, "interband_ε2": {"0.5 eV": 36, "0.75 eV": 22, "1 eV": 22, "1.25 eV": 21, "1.5 eV": 20, "2 eV": 18, "3 eV": 13, "5 eV": 9.1}, "colour_CIELAB": {"L*": 75, "a*": -1, "b*": 3, "C*": 3}, "sunlight_absorbed_by_an_opaque_piece_percent": 49, "daylight_through_a_10_nm_film_percent": 25, "width_of_hyperbolic_range_eV": 0.0, "absorption_of_a_small_sphere_in_water_um2_per_um3": {"400 to 700 nm": 14, "700 to 1350 nm": 6.0}, "mean_interband_ε2_from_800_to_2500_nm": 23}, "structure": {"origin_choice": 2, "cell": {"a": 3.838, "b": 3.846, "c": 10.181}, "sites": [["Zr", "2a", 0.25, 0.25, 0.1083], ["Zr", "2b", 0.25, 0.75, 0.3977], ["Al", "2a", 0.25, 0.25, 0.8274], ["Si", "2b", 0.25, 0.75, 0.671]], "relaxed_in": "r²SCAN", "starting_structure": "a calculated one from the Alexandria database"}, "ground_state": {"method": "r²SCAN", "program": "dft", "energy_above_hull_meV_per_atom": 27, "magnetic_order": "none"}, "notes_on_the_results": {"notes": ["The free electrons' plasma energy is 3.52 eV (3.0 along a, 4.5 along b and 2.8 along c). The plasmon is given for light polarised along b, where the crystal conducts best. That polarisation's ε₁ first rises through zero at 1.19 eV, but with an ε₂ of 17 that is too damped to count as a plasmon. The lowest zero that is sharp, or has little loss, is the plasmon at 16.84 eV.", "Up to 8 eV, the mean ε₂ of the transitions between bands has a local peak of 12 at 6.5 eV. For light polarised along b, the ε₂ of the transitions between bands is already over 1 at 0.3 eV, the lowest energy that is looked at, so no onset is given. A clear window, in which it stays under 1 just above the plasmon, is looked for only where the plasmon lies under 5 eV.", "At 633 nm, depending on the polarisation, it reflects 50% along a, 44% along b and 50% along c, a contrast of 6 points.", "The absorption of a small sphere of it in water has no strong, clear peak between 0.5 and 5 eV, but rises to 42 μm² per μm³ by 5 eV. The sphere's plasmon needs ε₁ near −3.5 and a small ε₂.", "From 5.66 eV to 6.48 eV, ε₁ is negative for one polarisation and positive for another, and that is the widest of several such stretches. But to count as hyperbolic it has to be larger in size than ε₂ in both, and no such range is 0.05 eV wide. Within that stretch it comes nearest at 6.31 eV, where ε is −0.80 + 12i along a, −1.9 + 11i along b and 1.9 + 12i along c."]}, "run_times": {"this_property": ["r²SCAN single point with independent-particle optics (8 atoms, 384 k-points, 192-point k-mesh for the optics, 97 bands, k·p interpolation between the k-points): 56 s on 4 vCPUs (Intel Xeon)."]}}